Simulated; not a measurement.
{"formula": "TlHfTaO6", "space_group": "P4_2nm", "property": "orbital make-up of the electronic states", "method": {"name": "r²SCAN, with Löwdin's projections of the states", "program": "our DFT code", "known_error": "In our tests on 61 crystals, our DFT code and VASP agreed within 0.05 eV on a centre and 1 point on a share nine times in ten, but another choice of orbitals often changes a share by 10 to 60% of itself, and typically moves a centre by 0.1 eV, or by 0.3 for an early metal's d and 0.7 for a metal's p."}, "notes": ["Our DFT code projects the states on free atoms' orbitals, made orthogonal by Löwdin's method, and our own script averages over energy, so counts and shares are approximate.", "A shell's centre is the mean energy of the middle 80% of its filled states, over all its element's atoms, and its marks are the means around their 10% and 90% points. Its count includes its share of the bonds, so a formally empty shell has one too.", "What a shell has below the lowest energy that is counted, as in the 2s bands of N, O and F, is left out, so its count can be short.", "Energies are from the valence-band top, and states are counted down to −12 eV, or −17 for Tl 6s. A shell may have gaps between its marks, so its centre is a mean and needn't be a level. Weight in a distant band can pull a mark far out, and the centre too.", "The shares of the highest filled and the lowest empty state are means over any states that are degenerate with them. Those within 0.3 eV can differ, since a flatter band nearby can outweigh that state.", "The rest of the states lies in shells that aren't named, such as most elements' outer s, or in no orbital, as between the atoms. Most metals' empty p shells aren't projected on, so their neighbours' counts and shares take in part of that weight.", "These states are calculated without spin–orbit coupling, which would split Hf 5d, Ta 5d and Tl 6p.", "The remaining notes are on the crystal's structure and ground state.", "The gap in r²SCAN is typically 20 to 30% too narrow, by our tests."], "structure": {"cell": {"a": 4.886, "c": 9.714}, "sites": [["Tl", "2a", 0, 0, 0], ["Hf", "2a", 0, 0, 0.3309], ["Ta", "2a", 0, 0, 0.6665], ["O", "4c", 0.1811, 0.1811, 0.505], ["O", "4c", 0.201, 0.201, 0.8124], ["O", "4c", 0.2128, 0.2128, 0.1788]], "relaxed_in": "r²SCAN", "starting_structure": "a calculated one from the Alexandria database"}, "values": {"filled_shells": {"Tl 6s": {"electrons_per_atom": 0.7, "centre_eV": -5.76, "lower_mark_eV": -6.4, "upper_mark_eV": -2.9}, "Tl 6p": {"electrons_per_atom": 0.7, "centre_eV": -3.5, "lower_mark_eV": -4.9, "upper_mark_eV": -1.5}, "Hf 5d": {"electrons_per_atom": 1.6, "centre_eV": -3.36, "lower_mark_eV": -5.4, "upper_mark_eV": -1.5}, "Ta 5d": {"electrons_per_atom": 2.3, "centre_eV": -3.79, "lower_mark_eV": -5.4, "upper_mark_eV": -2.0}, "O 2p": {"electrons_per_atom": 4.9, "centre_eV": -2.41, "lower_mark_eV": -4.9, "upper_mark_eV": -0.6}}, "shares_within_0.3_eV_of_the_valence_band_top_percent": {"O 2p": 97, "the rest": 2}, "shares_within_0.3_eV_of_the_conduction_band_bottom_percent": {"Tl 6s": 45, "Ta 5d": 28, "O 2p": 13, "Hf 5d": 8, "the rest": 6}, "shares_of_the_highest_filled_state_percent": {"O 2p": 99}, "shares_of_the_lowest_empty_state_percent": {"Tl 6s": 47, "Ta 5d": 30, "O 2p": 9, "Hf 5d": 9, "the rest": 5}}, "ground_state": {"method": "r²SCAN", "program": "our DFT code", "energy_above_hull_meV_per_atom": 50, "magnetic_order": "none"}, "run_times": {"this_property": ["Our DFT code, r²SCAN single point with density of states (18 atoms, 75 k-points, 864-point k-mesh for the density of states): 47 s on 16 vCPUs (Intel Xeon)."]}}